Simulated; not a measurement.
{"formula": "Cs3La2BiSe6", "space_group": "C2/m", "property": "band gap", "method": {"name": "HSE06, without phonons or spin–orbit coupling, but for the values that name the coupling", "program": "dft", "known_error": "In our tests on 56 compounds of Tl, Pb or Bi, HSE06 without spin–orbit coupling missed the measured gap by 0.5 eV on average, and was usually too wide."}, "notes": ["HSE06's band edges were sought on its k-mesh, at points where the ground state's bands lie at or near their edges, and where its own levels pointed to a narrower gap. So a place that symmetry doesn't fix is usually taken from those bands, and is only rough.", "The change that spin–orbit coupling makes to the gap is from HSE06 made self-consistent with it.", "In our tests on 16 gaps under 4 eV, HSE06 with the coupling was 0.2 eV narrower than measured on average, and it can be 1 eV narrower in an ionic crystal.", "Coordinates of k are in the reciprocal axes of the conventional cell."], "structure": {"cell": {"a": 7.632, "b": 13.22, "c": 8.704, "beta": 107}, "sites": [["Cs", "2a", 0, 0, 0], ["Cs", "4g", 0, 0.3331, 0], ["La", "4h", 0, 0.1667, 0.5], ["Bi", "2d", 0, 0.5, 0.5], ["Se", "4i", 0.2357, 0, 0.6939], ["Se", "8j", 0.2291, 0.3355, 0.6936]], "relaxed_in": "r²SCAN+rVV10", "starting_structure": "a calculated one from the Alexandria database"}, "values": {"band_gap_eV": 3.09, "gap_type": "indirect", "valence_top_at": "near k = (0.15, 0.31, −0.28)", "conduction_bottom_at": "zone-boundary point k = (0, 1, 0)", "least_direct_gap_eV": 3.33, "least_direct_gap_at": "near k = (0.44, 0.38, −0.47)", "band_gap_with_spin_orbit_eV": 2.66, "least_direct_gap_with_spin_orbit_eV": 2.69}, "ground_state": {"method": "r²SCAN+rVV10", "program": "dft", "energy_above_hull_meV_per_atom": 2, "band_gap_eV": 2.68, "band_gap_with_spin_orbit_eV": 2.31, "magnetic_order": "none"}, "run_times": {"this_property": ["HSE06 single point with band energies, 2 runs (12 atoms): 30 s (12 k-points, bands at 4 k-points) and 56 s (3×3×3 k-mesh, bands at 7 k-points) on 16 vCPUs (Intel Xeon).", "HSE06+SOC single point with band energies (12 atoms, 12 k-points, bands at 4 k-points): 2.2 min on 32 vCPUs (Intel Xeon).", "Together these used 94 vCPU-minutes."]}}